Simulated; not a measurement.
{"formula": "Sr2CaRhO6", "space_group": "Fm-3m", "property": "magnetic ground state among collinear orders", "method": {"name": "r²SCAN", "program": "dft", "known_error": "On insulators without a U in our tests, it told rightly whether a magnet has a net moment or is an antiferromagnet in 124 of 135, missed measured ordered moments by 0.4 μB on average, and gave an order to 9 of 22 that really have none. Its competing phases and elements may have used any of our builds. Put on one zero, their energies agreed within 0.13 meV per atom in nine of ten, but about one magnetic run in fifty ended in another state."}, "notes": ["The moments are spins alone, and a site's is that within a sphere whose radius is about 0.4 of its atom's shortest bond. That holds only a third to three quarters of a 4d or 5d ion's spin."], "caution": "Some of these results are doubtful; see the notes after them.", "values": {"magnetic_order": "antiferromagnetic", "kind_of_order_is_decided_in_this_method": true, "net_moment_μB_per_formula_unit": 0.0, "site_moments_μB": {"Rh": [1.27, -1.27], "O": [0.16, -0.16]}, "list_of_orders": [{"order": "the ground state's order (spins opposed in 2/3 of the Rh–Rh pairs at 5.80 Å)", "energy_meV_per_magnetic_atom": -61}, {"order": "spins opposed in half of the Rh–Rh pairs at 5.80 Å", "energy_meV_per_magnetic_atom": -47}, {"order": "parallel spins", "energy_meV_per_magnetic_atom": 0}, {"order": "no moments", "energy_meV_per_magnetic_atom": 461}]}, "structure": {"cell": {"a": 8.198}, "sites": [["Sr", "8c", 0.25, 0.25, 0.25], ["Ca", "4a", 0, 0, 0], ["Rh", "4b", 0.5, 0.5, 0.5], ["O", "24e", 0.268, 0, 0]], "relaxed_in": "r²SCAN", "starting_structure": "a calculated one from the Alexandria database"}, "ground_state": {"method": "r²SCAN", "program": "dft", "energy_above_hull_meV_per_atom": 48}, "notes_on_the_results": {"notes": ["By their coarse meshes of k-points, the list's energies can be several meV off.", "The crystal lies 48 meV per atom above another structure of this formula, one from Alexandria in space group P2_1/c.", "Spins are opposed in 2/3 of the Rh–Rh pairs at 5.80 Å and in none at 8.20 Å. The spins form alternating (100) layers, 4.1 Å apart.", "This is the lowest state found from four collinear starts. The list's distances and energies, per Rh, are from rougher runs with fewer k-points, on the structure relaxed from parallel spins. With the full k-points, and relaxed only where that promised a gain, this state lies 61 meV per Rh below parallel spins. Relaxing this order promised next to no gain, so its structure is the one to which the parallel start relaxed.", "Without a U, the gap in r²SCAN of a compound with moments on an open d shell can be several times too narrow.", "The ground state leaves out spin–orbit coupling, which is strong on Rh, and can change or remove the moments, and with them the order and any gap."]}}